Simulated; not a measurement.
{"formula": "BaIn6Ge2", "space_group": "P4/mmm", "property": "Bader charges", "method": {"name": "r²SCAN, with Bader's analysis of the density", "program": "our DFT code", "known_error": "In our tests on over 100 crystals, our DFT code's and VASP's mean charges of an element differed by 0.01 e in the median, and by about 0.3 e at most, in perchlorates, where our DFT code's match a calculation with all the electrons."}, "notes": ["A Bader charge is not an oxidation state: in a salt it's usually smaller, and in an alloy it also counts how the atoms share the space.", "Our own script averages the atoms' charges, and gives any maximum of the density on a bond between two like atoms of a non-metal or metalloid to those atoms.", "Electrons between the atoms, as in an electride, count as an atom's unless the density has a maximum there."], "structure": {"cell": {"a": 4.638, "c": 11.24}, "sites": [["Ba", "1a", 0, 0, 0], ["In", "1b", 0, 0, 0.5], ["In", "1d", 0.5, 0.5, 0.5], ["In", "4i", 0, 0.5, 0.2774], ["Ge", "2h", 0.5, 0.5, 0.1128]], "relaxed_in": "r²SCAN", "starting_structure": "a calculated one from the Alexandria database"}, "values": {"mean_charges_e": {"Ba": 1.24, "In": 0.04, "Ge": -0.76}, "mean_basin_volumes_Å3": {"Ba": 27.9, "In": 26.5, "Ge": 27.4}}, "ground_state": {"method": "r²SCAN", "program": "our DFT code", "energy_above_hull_meV_per_atom": 108, "magnetic_order": "none"}, "run_times": {"this_property": ["Our DFT code, r²SCAN single point with Bader charges (9 atoms, 384 k-points): 33 s on 4 vCPUs (Intel Xeon)."]}}